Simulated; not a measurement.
{"formula": "KCmSiSe4", "space_group": "P2_1", "property": "relaxed structure and formation energy", "method": {"name": "r²SCAN+rVV10", "program": "dft", "known_error": "On compounds of Pa to Cm in our tests, with or without rVV10, it missed over 50 measured formation enthalpies by 0.07 to 0.08 eV per atom and 147 volumes by 2.2% on average."}, "notes": ["DFT took every step of the relaxation. No distortion of lower symmetry was looked for, except any that an order of spins or orbitals brings, so the crystal may be unstable against one.", "The values with spin–orbit coupling rest on a further run, with no atom moved and the spins started along c. All the others leave it out. With Pa to Cm we haven't tested the coupling's effect on the formation energy against measurement, and it can differ much between functionals and between programs.", "The hull is built from a list of measured and predicted phases of these elements, in the same method. Most of those were relaxed by a learned potential and then loosely by DFT, which in a few left the potential's cell as it was.", "In our tests the cohesive energies of Th to Cm missed by up to 1 eV per atom.", "The density takes Cm's mass number as 247.", "A label such as Se1 counts that element's sites, in the structure's order.", "Our list of phases has no other structure of this formula, so none was compared.", "Nearly all the compounds of Cm from which the hull is built are copies of like elements' compounds, so a missing competing phase is likelier than usual.", "Curium has no stable isotope, so this crystal is radioactive.", "Its gap is called direct or indirect in the zone of the magnetic cell, which is twice as large as the crystal's primitive cell and folds its bands.", "The gap in r²SCAN+rVV10 is typically 20 to 30% too narrow, by our tests.", "With spin–orbit coupling a gap in r²SCAN+rVV10 is usually too narrow, so it needn't be nearer the real one than the gap without.", "r²SCAN+rVV10 can choose the wrong magnetic order, or give one to a crystal that really has none."], "caution": "Some of these results are doubtful; see the notes after them.", "values": {"formation_energy_eV_per_atom": -1.385, "energy_above_hull_meV_per_atom": 0, "cohesive_energy_eV_per_atom": 4.34, "band_gap_eV": 2.54, "gap_is_direct": false, "least_direct_gap_eV": 2.55, "density_g_per_cm3": 5.36, "volume_Å3_per_atom": 27.9, "magnetic_order": "antiferromagnetic", "kind_of_order_is_decided_in_this_method": true, "net_moment_μB_per_formula_unit": 0.0, "formation_energy_with_spin_orbit_eV_per_atom": -1.372, "band_gap_with_spin_orbit_eV": 2.24, "dimensions_of_bonding": 3, "is_polar": true, "nearest_neighbours_Å": {"Si–Se": 2.24, "Cm–Se": 2.95, "K–Se": 3.3}, "neighbours": {"K": "8 Se at 3.30 to 3.80 Å [1 more Se at 4.32 Å]", "Cm": "7 Se at 2.95 to 3.12 Å", "Si": "4 Se (1 at 2.24, 1 at 2.27 and 2 at 2.28 Å) [SiSe₄ tetrahedron, angles 102 to 114°]", "Se1": "1 Si at 2.27 Å, 2 Cm at 2.96 and 3.12 Å and 1 K at 3.30 Å", "Se2": "1 Si at 2.24 Å, 1 Cm at 2.95 Å and 3 K (1 at 3.33, 1 at 3.47 and 1 at 3.80 Å)", "Se3 and Se4": "1 Si at 2.28 Å, 2 Cm at 2.99 to 3.04 Å and 2 K at 3.39 to 3.50 Å"}, "shortest_distances_of_other_pairs_Å": {"Cm–Si": 3.53, "K–Si": 3.86}, "lowest_mixture_of_other_formulas": [{"formula": "K2Si2Se5", "space_group": "P2_1/c", "share_of_atoms": 0.643, "formation_energy_eV_per_atom": -0.95, "structure_is_by_analogy": true}, {"formula": "Cm2Se3", "space_group": "Pnma", "share_of_atoms": 0.357, "formation_energy_eV_per_atom": -2.073, "structure_is_by_analogy": true}], "energy_above_that_mixture_meV_per_atom": -34}, "structure": {"cell": {"a": 6.702, "b": 6.941, "c": 8.831, "beta": 108.01}, "sites": [["K", "2a", 0.2396, 0, 0.4366], ["Cm", "2a", 0.2693, 0.0118, 0.9476], ["Si", "2a", 0.284, 0.4768, 0.182], ["Se", "2a", 0.0829, 0.4269, 0.9261], ["Se", "2a", 0.0876, 0.4756, 0.3465], ["Se", "2a", 0.4705, 0.739, 0.7684], ["Se", "2a", 0.4854, 0.7468, 0.216]], "relaxed_in": "r²SCAN+rVV10", "before_relaxation": {"source": "a guess, made by putting other elements into another crystal's structure, with its cell estimated from like compounds, by learned potentials and a fit to DFT's volumes", "space_group": "P2_1", "cell": {"a": 6.757, "b": 6.971, "c": 9.038, "beta": 107.49}, "sites": [["K", "2a", 0.2389, 0, 0.4357], ["Cm", "2a", 0.2714, 0.0139, 0.9502], ["Si", "2a", 0.2793, 0.4771, 0.1746], ["Se", "2a", 0.0789, 0.4185, 0.928], ["Se", "2a", 0.082, 0.4758, 0.3348], ["Se", "2a", 0.4731, 0.744, 0.7746], ["Se", "2a", 0.4787, 0.7466, 0.207]]}}, "notes_on_the_results": {"notes": ["Through its 7 Se, Cm shares edges with 2 Cm and 3 Si, and corners with 2 Cm and 1 Si. Through its 4 Se, Si shares edges with 3 Cm, and a corner with 1 Cm. That count leaves out K.", "The formation energy is relative to bcc K, antiferromagnetic distorted double hcp Cm, diamond Si and trigonal Se.", "The relaxed crystal is itself among the listed phases, one built by analogy with a form of KPrSiSe₄.", "Its band edges weren't searched for again with spin–orbit coupling, so its gap with that may be too wide."]}, "run_times": {"relaxation_and_ground_state": ["r²SCAN+rVV10 single point, 5 runs (14 atoms, spin-polarised): from 96 s (24 k-points, light settings) to 2.5 min (24 k-points) on 4 vCPUs (Intel Xeon), summing to 10 min.", "r²SCAN+rVV10 single point, 12 runs (spin-polarised): from 40 s (28 atoms, 12 k-points, light settings) to 2.6 min (28 atoms, 60 k-points) on 16 vCPUs (Intel Xeon), summing to 14 min.", "r²SCAN+rVV10 relaxation (14 atoms, 24 k-points, spin-polarised, 7 steps): 4.0 min on 16 vCPUs (Intel Xeon).", "r²SCAN+rVV10 single point with band energies, 3 runs (28 atoms, spin-polarised): from 2.4 min (12 k-points, bands at 12 k-points) to 9.6 min (60 k-points, bands at 60 k-points) on 16 vCPUs (Intel Xeon), summing to 17 min.", "r²SCAN+rVV10+SOC single point with band energies (28 atoms, 12 k-points, bands at 12 k-points): 18 min on 16 vCPUs (Intel Xeon).", "Together these used 15 vCPU-hours."]}}